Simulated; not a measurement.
{"formula": "Hf2SbSe6", "space_group": "C2/m", "property": "electric field gradients and quadrupole couplings", "method": {"name": "r²SCAN+rVV10", "program": "dft", "known_error": "In our tests on 74 crystals, 83 quadrupole couplings of various elements lay typically 10% from the measured ones, and within 25% four times in five, though small ones can be far off."}, "notes": ["The gradients are for atoms at rest. Vzz is the tensor's principal value of largest size. A coupling is the size of eQVzz/h, for the isotope's tabulated quadrupole moment Q (Stone, IAEA, INDC(NDS)-0833, 2021). A site's number counts its element's sites in the structure's order.", "Spin–orbit coupling is left out, which can move the gradients at and beside Hf and Sb. In our tests it moved some heavy elements' by next to nothing, and Bi's in Bi₂Se₃ by over half."], "caution": "Some of these results are doubtful; see the notes after them.", "values": {"sites": {"Hf": {"Vzz_1e21_V_per_m2": -3.92, "asymmetry": 0.26, "isotope": "177Hf", "quadrupole_coupling_size_MHz": 319, "highest_NQR_line_MHz": 67.9}, "Sb": {"Vzz_1e21_V_per_m2": 5.55, "asymmetry": 0.15, "Vzz_axis": "at 65° to its shortest bond (to Se)", "isotope": "121Sb", "quadrupole_coupling_size_MHz": 72.8, "highest_NQR_line_MHz": 21.8}, "Se1": {"Vzz_1e21_V_per_m2": 18.4, "asymmetry": 0.07}, "Se2": {"Vzz_1e21_V_per_m2": -0.64, "asymmetry": 0.93}, "Se3": {"Vzz_1e21_V_per_m2": -23.2, "asymmetry": 0.53}}}, "structure": {"cell": {"a": 17.075, "b": 3.746, "c": 7.623, "beta": 103.47}, "sites": [["Hf", "4i", 0.3295, 0, 0.6609], ["Sb", "2a", 0, 0, 0], ["Se", "4i", 0.1668, 0, 0.0894], ["Se", "4i", 0.1698, 0, 0.5902], ["Se", "4i", 0.4926, 0, 0.7327]], "relaxed_in": "r²SCAN+rVV10", "starting_structure": "a calculated one from the Alexandria database"}, "ground_state": {"method": "r²SCAN+rVV10", "program": "dft", "energy_above_hull_meV_per_atom": 42, "magnetic_order": "none"}, "notes_on_the_results": {"notes": ["By Löwdin's projections, Sb's p orbital along the axis of Vzz holds 0.81 electrons, and the two across it 0.84 each on average. These counts move charge from anions to cations, so they compare only between sites with like neighbours, and to about 0.03 electron. In our tests an imbalance of under 0.2 electron followed the gradient poorly.", "At Hf, Se1, Se2 and Se3, a coarser mesh of k-points may change the gradient by up to a quarter, or by 0.04 × 10²¹ V/m² where it is small.", "Where the asymmetry is near 1, Vzz's sign and axis say little."]}, "run_times": {"this_property": ["r²SCAN+rVV10 single point with electric field gradients, 2 runs (9 atoms): 31 s (972 k-points) and 52 s (1,728 k-points) on 16 vCPUs (AMD EPYC).", "r²SCAN+rVV10 single point (9 atoms, 450 k-points): 29 s on 16 vCPUs (AMD EPYC).", "Together these used 30 vCPU-minutes."]}}